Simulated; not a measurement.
{"formula": "RbReO4", "space_group": "I4_1/a", "property": "pair of antisites", "of": {"defect": "Rb and Re on each other's sites", "charge": 0}, "method": {"name": "r²SCAN supercell, relaxed in a fixed cell", "program": "dft", "known_error": "It wasn't checked against measurement; in our tests larger cells changed it by up to 0.52 eV, and may change it by more where the two atoms aren't neighbours or leave their sites."}, "notes": ["Only the neutral defect was calculated, though in a crystal with a gap a charged one may cost less.", "The values leave out spin–orbit coupling.", "The remaining notes are on the crystal's structure and ground state.", "The gap in r²SCAN is typically 20 to 30% too narrow, by our tests."], "structure": {"origin_choice": 2, "cell": {"a": 5.89, "c": 12.98}, "sites": [["Rb", "4a", 0, 0.25, 0.125], ["Re", "4b", 0, 0.25, 0.625], ["O", "16f", 0.1181, 0.0399, 0.7012]], "relaxed_in": "r²SCAN", "starting_structure": "a calculated one from the Materials Project"}, "values": {"energy_to_exchange_two_nearby_atoms_eV": null}, "ground_state": {"method": "r²SCAN", "program": "dft", "energy_above_hull_meV_per_atom": 0, "magnetic_order": "none"}, "notes_on_the_results": {"notes": ["Its energy isn't settled. Of the 10 atoms over 5.4 Å away, it moves 8 by more than the 0.5 Å that is allowed. The largest such move is O's 2.90 Å, so the supercell may be too small for it, or the crystal unstable. With both atoms back on their own sites, the supercell doesn't return to the crystal's state, but stays 14.07 eV above it. In a supercell of 60 atoms that repeats every 11.4 Å, the calculation gave 2.77 eV for the exchange of Rb–Re (4.38 Å). Relaxed again without the swap, the supercell stays 14.07 eV above the undistorted crystal, so the swap is set against the undistorted one, with only 0.05 eV taken off for that. A lone swap's energy in this crystal may be very different, so nothing here counts as a value. A learned potential (PET-OMat) finds the crystal itself ready to distort, which may be its own error, so DFT started from the undistorted crystal. Other minima weren't looked for, and one may be lower."]}, "run_times": {"this_property": ["The learned potential PET-OMat, relaxations of a supercell with an antisite pair (60 atoms, 2 defect positions): 1.7 min on 16 vCPUs (AMD EPYC).", "r²SCAN relaxation in a fixed cell, 4 runs (60 atoms, 4 k-points): from 44 s (27 steps) to 2.6 min (58 steps) on 16 vCPUs, summing to 6.6 min.", "r²SCAN single point, 5 runs (60 atoms): from 11 s (4 k-points, spin-polarised) to 36 s (3×3×3 k-mesh) on 16 vCPUs, summing to 2.4 min.", "r²SCAN single point, 2 runs (12 atoms): 4 s (20 k-points) and 6 s (135 k-points) on 4 vCPUs (AMD EPYC).", "Together these used 2.8 vCPU-hours.", "Its runs, timed or not, include those on the perfect crystal."]}}